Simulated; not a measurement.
{"material": "HfO2 with Ce on 37.5% of the cation sites, stress-free", "wanted": "its permittivity, stiffness and piezoelectric constants", "series": ["HfO2 with n Ce on cation sites, in a cell of 32 formula units, stress-free: the number n changes", "Fluorite oxides with 12 Ce on cation sites, in a cell of 32 formula units, stress-free: the host changes", "HfO2 with 12 X on cation sites, in a cell of 32 formula units, stress-free: the element X changes"], "method": "Plane-wave PAW DFT in our DFT code, at 0 K, in a neutral periodic cell of 32 formula units, Hf20Ce12O64, with a smooth cutoff centred at 570 eV (510 in HSE06). Structures were searched with the learned potential PET-MAD, and relaxed on the forces of r²SCAN+rVV10. The cations are in one fixed quasi-random arrangement. The search for the tetragonal phase leans against forms in which Hf and Zr lose their eighth bond, so such a form can lie lower. The cell's edges are relaxed and its angles held, but for the monoclinic one. Values in r²SCAN, PBEsol, LDA and HSE06 are each relaxed again in that functional, on its own lattice. Gaps are between the last filled and the first empty level on four k-points that include Γ, after a search for lower electronic states. Optical permittivities and Born charges are by perturbation theory, on k-points that our DFT code refines. The ions' harmonic response, the stiffness and the Berry phases are by finite differences on the k-point (¼, ¼, ¼), and in HSE06 on those four points.", "definitions": "Permittivities are relative and at fixed strain, stiffnesses are at fixed field, and piezoelectric constants are the proper ones. All are those of one domain, with no part from moving walls, hopping defects or a change of phase. Axes 1, 2 and 3 are x, y and z, which lie along or near each cell's a, b and c. In the polar phase a is the long axis, and c points along the polarisation as counted from the fluorite structure. The tetragonal phase has a cell like the fluorite's, and its fourfold axis is that of its largest shift, which is usually a. d33f is along c, with the plane across it clamped. A mean is a third of the trace. The effective polar frequency is that at which one vibration with all the Born charges' strength would give the ions' part of the permittivity. The shifts are means along axis 3, for a field or a strain along it, and linearity is tested only there. Coordinations are Hoppe's effective ones.", "known_errors": ["Mean errors of r²SCAN+rVV10 against measurements at room temperature, with marks that were set beforehand: monoclinic and polar fluorites' static permittivity, 17% on 4 values (mark 25%); bulk yttria-stabilised zirconia's static permittivity, 21% on 4 values (mark 20%) and 44% on 1 change with doping, which misses; doped tetragonal and cubic films' static permittivity, 41% on 6 values (mark 25%), which misses; yttria-stabilised zirconia's optical permittivity, 9% on 1 value (mark 10%).", "For HfO2 and its alloys alone, the sizes were off by these amounts: static permittivity −31 to +145% (8 values).", "For ZrO2 and its alloys alone, the sizes were off by these amounts: static permittivity −11 to +27% (6 values); optical permittivity +9% (1 value).", "Laboratories differ by up to about half on these permittivities. Stiffnesses, piezoelectric constants, strained films and uncompensated vacancies weren't checked against measurements.", "Against denser k-meshes, in one or two doped cells, the semilocal permittivities, stiffnesses and e33 moved by 0.2% at most, and the shears' e by under 2%, but the one k-point splits tetragonal HfO2's two equal principal values by up to 6%.", "In 16 polar cells VASP, along our DFT code's patterns of shifts, differed on average by 2.9% in the ions' part of ε33, 3.7% in e33 and 0.6% in C33.", "In 3 doped hafnias, the standard deviation between two or three quasi-random arrangements was 0 to 2% in the monoclinic phase's mean static permittivity, 1 to 5% in the polar one's, 18 to 39% in the tetragonal one's and 7 to 43% in e33.", "In 5 doped zirconias, the standard deviation between two or three quasi-random arrangements was 0 to 1% in the monoclinic phase's mean static permittivity, 1 to 10% in the polar one's, 2 to 7% in the tetragonal one's and 3 to 32% in e33."], "doubts": ["Some of these results are doubtful; see the notes after them."], "phases": {"polar orthorhombic (Pca2₁)": {"mean_static_permittivity": {"r²SCAN+rVV10": 37.2, "r²SCAN": 33.1, "HSE06": 32.1}, "static_permittivity_11_22_33": {"r²SCAN+rVV10": [24.7, 30.3, 56.6], "r²SCAN": [25.2, 31.0, 43.0], "HSE06": [23.8, 30.0, 42.6]}, "mean_optical_permittivity": {"r²SCAN+rVV10": 5.55, "r²SCAN": 5.54, "HSE06": 4.84}, "e33_C_per_m2": {"r²SCAN+rVV10": 0.87, "r²SCAN": -0.09, "HSE06": 0.11}, "e31_C_per_m2": {"r²SCAN+rVV10": 2.86, "r²SCAN": 0.26, "HSE06": 0.24}, "e32_C_per_m2": {"r²SCAN+rVV10": 1.69, "r²SCAN": 0.06, "HSE06": 0.04}, "e15_C_per_m2": {"r²SCAN+rVV10": 0.11, "r²SCAN": -0.09, "HSE06": -0.13}, "e24_C_per_m2": {"r²SCAN+rVV10": 0.78, "r²SCAN": 0.64, "HSE06": 0.58}, "d33_pm_per_V": {"r²SCAN+rVV10": -1.5, "r²SCAN": -0.6, "HSE06": 0.1}, "d31_pm_per_V": {"r²SCAN+rVV10": 12.0, "r²SCAN": 1.3, "HSE06": 1.1}, "d32_pm_per_V": {"r²SCAN+rVV10": 2.3, "r²SCAN": 0.0, "HSE06": -0.3}, "d15_pm_per_V": {"r²SCAN+rVV10": 2.9, "r²SCAN": -1.5, "HSE06": -2.5}, "d24_pm_per_V": {"r²SCAN+rVV10": 11.9, "r²SCAN": 9.0, "HSE06": 7.9}, "d33f_pm_per_V": {"r²SCAN+rVV10": 2.47, "r²SCAN": -0.25, "HSE06": 0.3}, "C11_C22_C33_GPa": {"r²SCAN+rVV10": [271, 372, 390], "r²SCAN": [283, 374, 380], "HSE06": [271, 392, 394]}, "C23_C13_C12_GPa": {"r²SCAN+rVV10": [139, 102, 103], "r²SCAN": [141, 103, 118], "HSE06": [141, 91, 111]}, "C44_C55_C66_GPa": {"r²SCAN+rVV10": [69, 56, 82], "r²SCAN": [71, 55, 81], "HSE06": [74, 52, 81]}, "Hill_bulk_and_shear_moduli_GPa": {"r²SCAN+rVV10": [186, 83], "r²SCAN": [193, 83], "HSE06": [189, 84]}, "gap_eV": {"r²SCAN+rVV10": 2.2, "r²SCAN": 2.16, "HSE06": 3.84}, "lattice_constants_A": {"r²SCAN+rVV10": [5.338, 5.194, 5.216], "r²SCAN": [5.362, 5.206, 5.228], "HSE06": [5.352, 5.193, 5.214]}, "no_value": {"PBEsol": "It relaxed to a structure nearer to the tetragonal phase. It ended 0.29 Å rms from the pure tetragonal phase, with 0 atoms over 0.7 Å from its sites, and 12% of the way to the antipolar phase.", "LDA": "It relaxed to a structure nearer to the tetragonal phase. It ended 0.21 Å rms from the pure tetragonal phase, with 0 atoms over 0.7 Å from its sites, and 16% of the way to the antipolar phase."}, "what_explains_them_in_r²SCAN+rVV10": {"volume_per_cation_site_A3": 36.15, "density_g_per_cm3": 9.007, "by_element": {"Ce": {"coordination": 6.9, "bond_A": 2.287, "bader_charge_e": 2.41, "mean_born_charge_e": 5.54, "shift_against_O_pm_per_MV_per_cm": 7.95, "shift_against_O_pm_per_percent_of_strain": 0.35}, "Hf": {"coordination": 6.6, "bond_A": 2.144, "bader_charge_e": 2.73, "mean_born_charge_e": 5.4, "shift_against_O_pm_per_MV_per_cm": 12.96, "shift_against_O_pm_per_percent_of_strain": 0.49}, "O": {"coordination": 3.3, "bond_A": 2.185, "bader_charge_e": -1.3, "mean_born_charge_e": -2.72}}, "largest_shear_stress_that_the_held_shape_leaves_GPa": 0.2, "anions'_mean_polar_shift_A": 0.178, "effective_polar_frequency_per_cm": 225, "ions'_part_of_the_permittivity_33": {"linear": 51.1, "between fields of ±1 MV/cm": 214.6}, "with_the_ions_clamped": {"e33_C_per_m2": 0.47, "C33_GPa": 416}, "ions'_part_of_e33_C_per_m2": {"linear": 0.4, "between strains of ±0.5%": 0.44}}}, "tetragonal (P4₂/nmc)": {"mean_static_permittivity": {"r²SCAN+rVV10": 30.3, "r²SCAN": 31.2, "PBEsol": 32.2, "LDA": 33.7, "HSE06": 30.7}, "static_permittivity's_principal_values": {"r²SCAN+rVV10": [24.9, 32.3, 33.6], "r²SCAN": [25.7, 32.9, 35.1], "PBEsol": [26.7, 34.6, 35.3], "LDA": [26.0, 36.8, 38.2], "HSE06": [24.4, 32.5, 35.3]}, "mean_optical_permittivity": {"r²SCAN+rVV10": 5.6, "r²SCAN": 5.58, "PBEsol": 6.21, "LDA": 6.23, "HSE06": 4.87}, "Hill_bulk_and_shear_moduli_GPa": {"r²SCAN+rVV10": [192, 74]}, "gap_eV": {"r²SCAN+rVV10": 2.25, "r²SCAN": 2.22, "PBEsol": 2.0, "LDA": 2.02, "HSE06": 3.87}, "lattice_constants_A": {"r²SCAN+rVV10": [5.298, 5.195, 5.22], "r²SCAN": [5.322, 5.209, 5.233], "PBEsol": [5.28, 5.187, 5.211], "LDA": [5.226, 5.144, 5.168], "HSE06": [5.309, 5.197, 5.215]}, "share_of_Hf_and_Zr_with_eight_bonds_of_those_that_vacancies_allow": {"r²SCAN+rVV10": 0.3, "r²SCAN": 0.25, "PBEsol": 0.3, "LDA": 0.35, "HSE06": 0.25}, "what_explains_them_in_r²SCAN+rVV10": {"volume_per_cation_site_A3": 35.91, "density_g_per_cm3": 9.067, "by_element": {"Ce": {"coordination": 7.5, "bond_A": 2.31, "bader_charge_e": 2.41, "mean_born_charge_e": 5.48, "shift_against_O_pm_per_MV_per_cm": 1.01}, "Hf": {"coordination": 6.6, "bond_A": 2.144, "bader_charge_e": 2.73, "mean_born_charge_e": 5.41, "shift_against_O_pm_per_MV_per_cm": 1.19}, "O": {"coordination": 3.4, "bond_A": 2.195, "bader_charge_e": -1.31, "mean_born_charge_e": -2.72}}, "largest_shear_stress_that_the_held_shape_leaves_GPa": 1.5, "anions'_mean_tetragonal_shift_along_a_b_c_A": [0.22, 0.01, 0.03], "effective_polar_frequency_per_cm": 254, "ions'_part_of_the_permittivity_33": {"linear": 27.5, "between fields of ±1 MV/cm": 27.6}}}, "monoclinic (P2₁/c)": {"not_found": "It relaxed to a structure nearer to the tetragonal phase. It ended 0.27 Å rms from the pure tetragonal phase, with 0 atoms over 0.7 Å from its sites, and 21% of the way to the polar phase."}}, "changes": {"from": "HfO2, stress-free", "the polar phase's mean static permittivity": {"r²SCAN+rVV10": 16.3, "r²SCAN": 11.5, "HSE06": 11.3, "methods_agree_on_the_sign": "yes"}, "the polar phase's e33, in C/m²": {"r²SCAN+rVV10": 2.27, "r²SCAN": 1.18, "HSE06": 1.41, "methods_agree_on_the_sign": "yes"}, "the polar phase's d33 with its plane clamped, in pm/V": {"r²SCAN+rVV10": 5.89, "r²SCAN": 2.85, "HSE06": 3.41, "methods_agree_on_the_sign": "yes"}, "the tetragonal phase's mean static permittivity": {"r²SCAN+rVV10": -49.3, "r²SCAN": -90.9, "PBEsol": -53.2, "LDA": -22.5, "HSE06": -50.6, "methods_agree_on_the_sign": "yes"}}, "r²SCAN+rVV10_structure_of_the_polar_phase": {"cell_A": [[10.675, 0.0, 0.0], [0.0, 10.389, 0.0], [0.0, 0.0, 10.432]], "fractional_positions": {"Ce": "0.9842 0.9978 0.9961; 0.9879 0.0039 0.4930; 0.0027 0.7473 0.7398; 0.7579 0.4983 0.7480; 0.5120 0.7579 0.7524; 0.5043 0.5033 0.4886; 0.5073 0.2457 0.2427; 0.2403 0.7538 0.0009; 0.2589 0.4996 0.7394; 0.2523 0.5022 0.2443; 0.2463 0.2499 0.9913; 0.2465 0.2470 0.4948", "Hf": "0.0135 0.7529 0.2544; 0.9812 0.4843 0.0096; 0.9879 0.4853 0.5008; 0.0080 0.2615 0.7525; 0.0115 0.2584 0.2496; 0.7579 0.9974 0.7523; 0.7647 0.9895 0.2490; 0.7381 0.7564 0.0136; 0.7407 0.7641 0.5033; 0.7687 0.4899 0.2541; 0.7313 0.2577 0.9958; 0.7318 0.2519 0.4977; 0.4865 0.9925 0.0029; 0.4866 0.9942 0.5069; 0.5190 0.7629 0.2540; 0.4970 0.4994 0.0035; 0.5096 0.2561 0.7515; 0.2607 0.9923 0.7553; 0.2639 0.9843 0.2589; 0.2407 0.7623 0.5037", "O": "0.8492 0.8596 0.8762; 0.8722 0.8664 0.6232; 0.8616 0.8541 0.3699; 0.8833 0.8497 0.1300; 0.9194 0.5919 0.8519; 0.8587 0.6160 0.5852; 0.9306 0.5902 0.3326; 0.8245 0.5951 0.0904; 0.8648 0.3491 0.8821; 0.8863 0.3591 0.6226; 0.8643 0.3563 0.3789; 0.8832 0.3570 0.1308; 0.9155 0.0974 0.8148; 0.8120 0.1007 0.5799; 0.9144 0.0999 0.3139; 0.8110 0.0976 0.0799; 0.6150 0.9046 0.8816; 0.6353 0.8960 0.6222; 0.6134 0.8854 0.3809; 0.6387 0.8916 0.1297; 0.6664 0.6483 0.8645; 0.6199 0.6413 0.6080; 0.6759 0.6429 0.3497; 0.5789 0.6555 0.0978; 0.6059 0.3851 0.8758; 0.6388 0.3754 0.6222; 0.6285 0.3839 0.3668; 0.6439 0.3947 0.1177; 0.6718 0.1585 0.8235; 0.5660 0.1538 0.5807; 0.6700 0.1364 0.3380; 0.5760 0.1521 0.0659; 0.3651 0.8794 0.8801; 0.3848 0.8733 0.6262; 0.3650 0.8609 0.3803; 0.3964 0.8661 0.1354; 0.4154 0.6102 0.8565; 0.3580 0.6287 0.5930; 0.4247 0.6148 0.3312; 0.3401 0.5983 0.0848; 0.3712 0.3657 0.8682; 0.3913 0.3648 0.6241; 0.3703 0.3679 0.3697; 0.3936 0.3692 0.1148; 0.4133 0.1122 0.8524; 0.3306 0.0982 0.6064; 0.4029 0.1004 0.3613; 0.3380 0.0987 0.1118; 0.1186 0.8903 0.8712; 0.1445 0.8859 0.6257; 0.1168 0.8826 0.3770; 0.1372 0.8864 0.1379; 0.1592 0.6460 0.8428; 0.1052 0.6326 0.5822; 0.1740 0.6627 0.3428; 0.0765 0.6359 0.1026; 0.1033 0.3863 0.8765; 0.1247 0.3858 0.6242; 0.1069 0.3827 0.3748; 0.1243 0.3847 0.1239; 0.1596 0.1435 0.8290; 0.0721 0.1555 0.5927; 0.1570 0.1353 0.3329; 0.0731 0.1544 0.0899"}}, "notes_on_the_results": {"doubts": ["In every method the polar cell lies 35 to 39% of the way from the pure phase to the tetragonal phase, so its piezoelectric constants can be far from an undistorted one's.", "The polar phase's ions don't respond linearly to fields of ±1 MV/cm in r²SCAN+rVV10, so its linear values may hold only for much smaller ones.", "The methods disagree widely on the polar phase's e33, in C/m²: from -0.09 to 0.87.", "In every method the tetragonal cell has distorted with the cell's own period, and only 25 to 35% of the Hf and Zr that could have eight bonds keep them. That can halve its permittivity."]}, "run_times": ["one phase's search with PET-MAD, and its r²SCAN+rVV10 relaxations in our DFT code, 6 runs (96 atoms): 171 to 605 s each on 8 vCPUs (AMD EPYC).", "r²SCAN+rVV10 relaxations and responses to fields and strains, for 2 phases, in our DFT code (96 atoms): 3,604 s on 16 vCPUs (AMD EPYC).", "the phases relaxed again in r²SCAN, in our DFT code, with steps from PET-MAD (96 atoms): 169 s on 8 vCPUs (AMD EPYC).", "r²SCAN relaxations and responses to fields and strains, for 2 phases, in our DFT code (96 atoms): 2,251 s on 16 vCPUs (AMD EPYC).", "the phases relaxed again in PBEsol, in our DFT code, with steps from PET-MAD (96 atoms): 311 s on 8 vCPUs (AMD EPYC).", "PBEsol relaxations and responses to fields and strains, for 1 phase, in our DFT code (96 atoms): 465 s on 16 vCPUs (AMD EPYC).", "the phases relaxed again in LDA, in our DFT code, with steps from PET-MAD (96 atoms): 275 s on 8 vCPUs (AMD EPYC).", "LDA relaxations and responses to fields and strains, for 1 phase, in our DFT code (96 atoms): 425 s on 16 vCPUs (AMD EPYC).", "HSE06 relaxations and responses to fields and strains, for 2 phases, in our DFT code (96 atoms): 447 s on one H200."]}